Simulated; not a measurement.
{"guest": "Rh", "face": "Mo(321)", "about": "Rh in place of Mo, from the face inwards. That bears on whether it gathers at the face of a growing film of Mo, or is buried in it. The face was cut from the crystal with a = 3.15 Å. It has narrow (110) terraces, between close-packed steps.", "method": "Plane-wave PAW DFT in VASP 6.6.1, with its usual datasets at 450 eV. rev-vdW-DF2 made the structures, from the proposals of the learned potential PET-MAD. RPBE, BEEF-vdW and r²SCAN+rVV10 are single points on those, with all lengths scaled to each one's own lattice. The face is an ideal one, in a small cell with no other defect, and energies are electronic unless they say otherwise. The slab is Mo39, 9.9 Å thick with its lowest 12 atoms held, in a cell of 0.56 nm² by 23.6 Å. Its k-mesh is 3×3 for structures and 4×5 shifted for energies, which are extrapolated from a Gaussian smearing of 0.2 eV, and have a dipole correction. The slab's runs have no spin, and each state was tested for a magnet from one start in rev-vdW-DF2. Against rev-vdW-DF2's, lengths are +0.9% in RPBE, +0.6% in BEEF-vdW, +0.0% in r²SCAN+rVV10. The guest is counted from solid Rh, and the atom that it replaces from solid Mo.", "search": "One Mo atom was replaced in each of 4 of its planes. At each site, PET-MAD relaxed 32 starts up to 1.5 Å off the site, and DFT the lowest one or two that stayed within 2.4 Å of it and left the other atoms on theirs. Any structure in which whole planes of the film had slid was set aside, even if lower, since these values are for the unfaulted film. The guest may be lower between the atoms, on top of the face, or where a neighbour has filled the site, none of which is sought here, and nor is any barrier.", "known_errors": ["Our check against measurements, mostly quoted ones, had only lone atoms in pure metals, with no halogen and only two on a lattice site. It added the interstitials' zero-point energies. For the deepest H's energy against the enthalpy of solution in the bulk, in 14 cases (H), rev-vdW-DF2 was off by a mean 0.11 eV (24% of their mean size), and by 21% in the changes between them, which met our mark. The first figure is 42% in RPBE, 52% in BEEF-vdW and 23% in r²SCAN+rVV10. For the face's state against the deepest, beside the enthalpy of segregation, in 15 cases (C, S, Si and H), rev-vdW-DF2 was off by a mean 0.29 eV (23% of their mean size), and by 56% in the changes between them, which missed our mark. The first figure is 25% in RPBE, 25% in BEEF-vdW and 30% in r²SCAN+rVV10. Those on a lattice site were off by 0.70 eV (50%) and 0.75 eV (79%), against measurements that we had marked beforehand as weak.", "In random samples, the differences between a case's states and tops moved by a mean 0.01 eV (1% of their mean size) and at most 0.10 eV, in 174 cases, with two more k-points each way in rev-vdW-DF2. Lone atoms' formation energies then moved by a mean 0.01 eV (1% of their mean size) and at most 0.14 eV, in 171 cases. The Bader charges' grid wasn't tested.", "Our DFT code, a second code with its own datasets, differed on the energies between states and tops by a mean 0.02 eV (1% of their mean size) and at most 0.14 eV, in 122 cases, and in r²SCAN+rVV10 by a mean 0.02 eV (1% of their mean size) and at most 0.15 eV, in 122 cases. It didn't repeat the formation energies.", "On lattice sites, a larger slab moved those differences in rev-vdW-DF2 by a mean 0.11 eV (13% of their mean size) and at most 0.53 eV, in 18 cases, and the formation energies by a mean 0.09 eV (5% of their mean size) and at most 0.59 eV, in 20 cases.", "Between the atoms, a larger slab moved those differences in rev-vdW-DF2 by a mean 0.08 eV (4% of their mean size) and at most 0.37 eV, in 9 cases, and the formation energies by a mean 0.05 eV (4% of their mean size) and at most 0.20 eV, in 9 cases.", "With three times the starts, on the same potential, 1 of 119 states and 1 of 15 tops were new or over 0.05 eV lower."], "sites": [{"site_under_the_outermost_atoms_Å": 0.0, "the_guest_lies": "in the site", "formation_energy_eV": {"rev-vdW-DF2": -0.69, "RPBE": -0.76, "BEEF-vdW": -0.78, "r²SCAN+rVV10": -0.72, "range": "0.09 eV, 12% of their mean size", "signs": "agree"}, "energy_over_that_at_4.0_Å_eV": {"rev-vdW-DF2": -1.16, "RPBE": -1.22, "BEEF-vdW": -1.25, "r²SCAN+rVV10": -1.25, "range": "0.09 eV, 7% of their mean size", "signs": "agree"}, "in_rev-vdW-DF2": {"move_off_the_site_Å": 0.06, "height_over_the_clean_face's_outermost_atoms_Å": -0.05, "nearest_neighbours_Å": {"Mo": [2.55, 2.63, 2.7, 2.76, 2.79, 2.92, 3.01, 3.08]}, "bader_charge_e": -0.81, "largest_move_of_a_film_atom_Å": 0.07, "it_and_its_neighbours_Å": "Rh 0.00 0.00 -0.05; Mo -0.92 -0.45 -2.39; Mo 0.93 2.03 -1.44; Mo 0.89 -2.45 -0.76; Mo 2.76 0.00 0.02; Mo -2.79 0.02 0.01; Mo 1.81 -0.44 -2.30; Mo -1.81 1.95 -1.46; Mo -1.85 -2.36 -0.77"}}, {"site_under_the_outermost_atoms_Å": 0.7, "the_guest_lies": "in the site", "formation_energy_eV": {"rev-vdW-DF2": -0.28, "RPBE": -0.31, "BEEF-vdW": -0.32, "r²SCAN+rVV10": -0.25, "range": "0.07 eV, 24% of their mean size", "signs": "agree"}, "energy_over_that_at_4.0_Å_eV": {"rev-vdW-DF2": -0.74, "RPBE": -0.78, "BEEF-vdW": -0.8, "r²SCAN+rVV10": -0.78, "range": "0.06 eV, 8% of their mean size", "signs": "agree"}, "in_rev-vdW-DF2": {"move_off_the_site_Å": 0.09, "height_over_the_clean_face's_outermost_atoms_Å": -0.84, "nearest_neighbours_Å": {"Mo": [2.56, 2.7, 2.71, 2.72, 2.75, 2.78, 2.97, 3.02, 3.04]}, "bader_charge_e": -0.82, "largest_move_of_a_film_atom_Å": 0.06, "it_and_its_neighbours_Å": "Rh 0.00 0.00 -0.84; Mo -0.82 -0.49 -3.22; Mo 1.03 1.99 -2.33; Mo 0.99 -2.45 -1.42; Mo -0.89 2.43 0.01; Mo -2.75 0.02 -0.72; Mo 2.77 -0.01 -0.73; Mo -1.71 1.93 -2.32; Mo 1.90 -0.46 -3.14; Mo -1.75 -2.40 -1.47"}}, {"site_under_the_outermost_atoms_Å": 2.3, "the_guest_lies": "in the site", "formation_energy_eV": {"rev-vdW-DF2": 0.82, "RPBE": 0.82, "BEEF-vdW": 0.82, "r²SCAN+rVV10": 0.9, "range": "0.08 eV, 10% of their mean size", "signs": "agree"}, "energy_over_that_at_4.0_Å_eV": {"rev-vdW-DF2": 0.35, "RPBE": 0.36, "BEEF-vdW": 0.35, "r²SCAN+rVV10": 0.37, "range": "0.02 eV, 6% of their mean size", "signs": "agree"}, "in_rev-vdW-DF2": {"move_off_the_site_Å": 0.07, "height_over_the_clean_face's_outermost_atoms_Å": -2.39, "nearest_neighbours_Å": {"Mo": [2.66, 2.71, 2.71, 2.72, 2.73, 2.75, 2.78, 2.81, 2.97, 3.0, 3.04, 3.07, 3.09, 3.11]}, "bader_charge_e": -0.76, "largest_move_of_a_film_atom_Å": 0.12, "it_and_its_neighbours_Å": "Rh 0.00 0.00 -2.39; Mo 0.92 0.46 0.06; Mo -0.92 -0.50 -4.89; Mo -2.71 -0.03 -2.33; Mo 0.94 1.96 -4.03; Mo 2.73 -0.01 -2.32; Mo 0.94 -2.47 -3.16; Mo -0.93 2.44 -1.44; Mo -1.01 -2.01 -0.72; Mo -1.78 0.43 -0.06; Mo 1.70 -1.88 -0.78; Mo -1.77 1.90 -3.98; Mo 1.80 -0.50 -4.83; Mo -1.77 -2.42 -3.15; Mo 1.77 2.38 -1.47"}}, {"site_under_the_outermost_atoms_Å": 4.0, "the_guest_lies": "in the site", "formation_energy_eV": {"rev-vdW-DF2": 0.47, "RPBE": 0.46, "BEEF-vdW": 0.47, "r²SCAN+rVV10": 0.53, "range": "0.07 eV, 15% of their mean size", "signs": "agree"}, "in_rev-vdW-DF2": {"move_off_the_site_Å": 0.05, "height_over_the_clean_face's_outermost_atoms_Å": -3.97, "nearest_neighbours_Å": {"Mo": [2.71, 2.75, 2.75, 2.76, 2.76, 2.76, 2.78, 2.85, 3.03, 3.06, 3.14, 3.14, 3.17, 3.18]}, "bader_charge_e": -0.86, "largest_move_of_a_film_atom_Å": 0.07, "it_and_its_neighbours_Å": "Rh 0.00 0.00 -3.97; Mo 2.71 0.00 -4.02; Mo 0.85 0.50 -1.40; Mo -0.99 -1.97 -2.33; Mo 0.84 1.95 -5.72; Mo -0.97 2.45 -3.15; Mo 0.84 -2.46 -4.88; Mo -2.78 0.00 -4.01; Mo -1.00 -0.50 -6.59; Mo 1.73 -1.90 -2.36; Mo 1.74 2.38 -3.17; Mo 1.72 -0.49 -6.55; Mo -1.89 0.46 -1.51; Mo -1.87 1.90 -5.69; Mo -1.87 -2.42 -4.85"}}], "run_times": ["rev-vdW-DF2 single points on a crystal at several volumes in VASP, 2 runs (1 atoms): 353 to 361 s each on 16 vCPUs (AMD EPYC).", "RPBE single points on a crystal at several volumes in VASP, 2 runs (1 atoms): 25 to 28 s each on 16 vCPUs (AMD EPYC, Intel Xeon).", "BEEF-vdW single points on a crystal at several volumes in VASP, 2 runs (1 atoms): 242 to 420 s each on 16 vCPUs (AMD EPYC, Intel Xeon).", "r²SCAN+rVV10 single points on a crystal at several volumes in VASP, 2 runs (1 atoms): 82 to 94 s each on 16 vCPUs (AMD EPYC).", "a search with the learned potential PET-MAD, 5 runs (39 atoms): 33 to 54 s each on 16 vCPUs (AMD EPYC, Intel Xeon).", "rev-vdW-DF2 relaxation of a slab in VASP, with the learned potential PET-MAD choosing the steps, 6 runs (39 atoms): 598 to 1,039 s each on 16 vCPUs (AMD EPYC, Intel Xeon).", "rev-vdW-DF2 single point on a slab in VASP, with Bader's charges by critic2, 5 runs (39 atoms): 517 to 643 s each on 16 vCPUs (AMD EPYC, Intel Xeon).", "RPBE, BEEF-vdW and r²SCAN+rVV10 single points on a slab in VASP, 5 runs (39 atoms): 1,698 to 3,189 s each on 16 vCPUs (AMD EPYC, Intel Xeon).", "rev-vdW-DF2 test for spin in VASP, 5 runs (39 atoms): 1,044 to 4,616 s each on 16 vCPUs (AMD EPYC, Intel Xeon)."]}